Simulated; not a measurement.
{"formula": "Ba2Pb", "space_group": "Pnma", "property": "band gap under pressure", "method": {"name": "r²SCAN, from cells of slightly less and more volume with the shape and atoms relaxed, at 0 K", "program": "dft", "known_error": "In our tests of r²SCAN on nine mostly stiff crystals without moments, the gap's dE/d ln V was on average 1.0 eV from the measured one and its dE/dP 7 meV per GPa, though a soft crystal's error per GPa can be many times that."}, "notes": ["The remaining notes are on the crystal's structure and ground state.", "The ground state's two gaps alone don't show whether spin–orbit coupling has inverted the bands.", "Without spin–orbit coupling, the gap in r²SCAN of a compound of Pb, Bi or Po can be far wider than the real one, as it is in PbTe and Bi₂Te₃."], "caution": "Some of these results are doubtful; see the notes after them.", "values": {"gap_slope_with_pressure_meV_per_GPa": -8.7, "gap_slope_with_log_volume_eV": 0.17, "least_direct_gap_slope_with_log_volume_eV": 0.17, "hydrostatic_bulk_modulus_GPa": 19.7}, "structure": {"cell": {"a": 8.855, "b": 5.741, "c": 10.702}, "sites": [["Ba", "4c", 0.0184, 0.25, 0.1791], ["Ba", "4c", 0.1547, 0.25, 0.5806], ["Pb", "4c", 0.2491, 0.25, 0.8995]], "relaxed_in": "r²SCAN", "starting_structure": "a calculated one from the Materials Project"}, "ground_state": {"method": "r²SCAN", "program": "dft", "energy_above_hull_meV_per_atom": 0, "band_gap_eV": 0.26, "band_gap_with_spin_orbit_eV": 0.16, "magnetic_order": "none"}, "notes_on_the_results": {"notes": ["With 1% less and more volume (steps of 0.01 in ln V), and the shape and atoms relaxed, the pressure changes by +0.20 and −0.19 GPa, which is a bulk modulus of 19.7 GPa. Each 1% of volume changes a by 0.56%, b by 0.22% and c by 0.22%.", "The r²SCAN gap changes by −2 meV when squeezed and by +2 meV when stretched, so dE/d ln V is 0.17 eV and dE/dP is −8.7 meV per GPa.", "The gap stays direct, so the least direct gap has nearly the same slope.", "A slope of under 1 eV in the volume is within the method's error, so even its sign is unsure.", "Spin–orbit coupling may invert the bands, and these values, which leave it out, could then be far off."]}, "run_times": {"this_property": ["r²SCAN relaxation in a fixed cell, 6 runs (12 atoms, 90 k-points): from 9 s (1 step) to 19 s (3 steps) on 16 vCPUs (AMD EPYC), summing to 90 s.", "r²SCAN single point with band energies, 2 runs (12 atoms, 54 k-points, bands at 68 k-points): 15 to 16 s each on 16 vCPUs (AMD EPYC).", "Together these used 32 vCPU-minutes."]}}